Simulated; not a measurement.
{"formula": "SrBi2Te4", "space_group": "Cmcm", "property": "relaxed structure and formation energy", "method": {"name": "r²SCAN+rVV10", "program": "dft"}, "notes": ["A learned potential took the relaxation's first steps, and DFT finished it. No distortion of lower symmetry was looked for, except any that an order of spins or orbitals brings, so the crystal may be unstable against one.", "The hull is built from a list of measured and predicted phases of these elements, in the same method. Most of those were relaxed by a learned potential and then loosely by DFT, which in a few left the potential's cell as it was.", "Without spin–orbit coupling, which lowers free atoms of Tl, Pb, Bi and Po, the cohesive energy is too high.", "A label such as Te1 counts that element's sites, in the structure's order.", "The formation energy is relative to fcc Sr (ferromagnetic in r²SCAN+rVV10, unlike the real metal; the moments lower that metal by about 8 meV per Sr atom), rhombohedral Bi and trigonal Te.", "Our list of phases has no other structure of this formula, so none was compared.", "Without spin–orbit coupling, the gap in r²SCAN+rVV10 of a compound of Pb, Bi or Po can be far wider than the real one, as it is in PbTe and Bi₂Te₃.", "With spin–orbit coupling a gap in r²SCAN+rVV10 is usually too narrow, so it needn't be nearer the real one than the gap without."], "structure": {"cell": {"a": 4.457, "b": 14.616, "c": 15.355}, "sites": [["Sr", "4c", 0, 0.1139, 0.25], ["Bi", "8f", 0, 0.3652, 0.0709], ["Te", "4a", 0, 0, 0], ["Te", "4c", 0, 0.4533, 0.25], ["Te", "8f", 0, 0.2745, 0.6167]], "relaxed_in": "r²SCAN+rVV10", "before_relaxation": {"source": "a calculated one from the Alexandria database", "space_group": "Cmcm", "cell": {"a": 4.502, "b": 14.762, "c": 15.551}, "sites": [["Sr", "4c", 0, 0.1144, 0.25], ["Bi", "8f", 0, 0.3655, 0.0714], ["Te", "4a", 0, 0, 0], ["Te", "4c", 0, 0.4549, 0.25], ["Te", "8f", 0, 0.2749, 0.6154]]}}, "values": {"formation_energy_eV_per_atom": -0.7, "energy_above_hull_meV_per_atom": 74, "cohesive_energy_eV_per_atom": 3.14, "band_gap_eV": 0.79, "gap_is_direct": false, "least_direct_gap_eV": 0.88, "density_g_per_cm3": 6.75, "volume_Å3_per_atom": 35.72, "magnetic_order": "none", "formation_energy_with_spin_orbit_eV_per_atom": -0.633, "band_gap_with_spin_orbit_eV": 0.0, "states_at_fermi_level_with_spin_orbit_per_eV_per_atom": null, "dimensions_of_bonding": 3, "is_polar": false, "nearest_neighbours_Å": {"Bi–Te": 3.04, "Sr–Te": 3.24}, "neighbours": {"Sr": "8 Te (2 at 3.24, 4 at 3.44 and 2 at 4.18 Å) [1 more Te at 4.96 Å]", "Bi": "6 Te (1 at 3.04, 2 at 3.10 and 3 at 3.17 Å) [BiTe₆ octahedron, angles 86 to 94°]", "Te1": "4 Bi at 3.17 Å and 2 Sr at 4.18 Å", "Te2": "2 Bi at 3.04 Å and 2 Sr at 3.24 Å", "Te3": "3 Bi (2 at 3.10 and 1 at 3.17 Å) and 2 Sr at 3.44 Å"}, "lowest_mixture_of_other_formulas": [{"formula": "Bi2Te3", "space_group": "R-3m", "share_of_atoms": 0.714, "formation_energy_eV_per_atom": -0.268, "structure_is_from": "the Materials Project"}, {"formula": "SrTe", "space_group": "Fm-3m", "share_of_atoms": 0.286, "formation_energy_eV_per_atom": -2.04, "structure_is_from": "the Materials Project"}], "energy_above_that_mixture_meV_per_atom": 74}, "notes_on_the_results": {"notes": ["The values with spin–orbit coupling rest on a further run, with no atom moved. All the others leave it out. In our tests on four compounds of Pb, formation energies lay 0.12 eV per atom below measured enthalpies on average without the coupling, and 0.03 below with it. Its states at the Fermi level have no value with spin–orbit coupling, since the mesh of k-points doesn't resolve so few.", "Through its 8 Te, Sr shares faces with 2 Sr, edges with 10 Bi, and corners with 2 Sr and 4 Bi. Through its 6 Te, Bi shares edges with 5 Sr and 5 Bi, and corners with 2 Sr and 3 Bi (Bi–Te–Bi 130 to 180°).", "No moments survive from a start with parallel spins.", "The band gap is indirect, from Γ to the zone-boundary point k = (0, 1, 0). The least direct gap lies at the zone-boundary point k = (0, 1, 0). Here k is in the reciprocal axes of the conventional cell.", "With spin–orbit coupling it has no gap, as the valence and conduction bands touch."], "on_the_method": {"known_error": "On compounds with a large volume per atom in our tests, it missed measured formation enthalpies by 0.06 eV per atom and volumes by 1.7% on average. Its competing phases and elements may have used any of our builds. Put on one zero, their energies agreed within 0.13 meV per atom in nine of ten, but about one magnetic run in fifty ended in another state."}}, "run_times": {"relaxation_and_ground_state": ["The learned potential PET-MAD, first guess at the structure, which DFT may not use (14 atoms): 10 s on 4 vCPUs (AMD EPYC).", "r²SCAN+rVV10 single point, 2 runs (14 atoms, 24 k-points): 10 s and 19 s (spin-polarised) on 4 vCPUs (AMD EPYC).", "r²SCAN+rVV10 relaxation, 2 runs (14 atoms): 12 s (80 k-points, 2 steps) and 15 s (48 k-points, 6 steps) on 16 vCPUs (AMD EPYC).", "r²SCAN+rVV10 single point with band energies, 2 runs (14 atoms, 48 k-points): 12 s (bands at 18 k-points) and 18 s (bands at 70 k-points) on 16 vCPUs (AMD EPYC).", "r²SCAN+rVV10+SOC single point with band energies (14 atoms, 24 k-points, bands at 9 k-points): 18 s on 16 vCPUs (AMD EPYC).", "r²SCAN+rVV10+SOC single point with density of states (14 atoms, 40 k-points, 320-point k-mesh for the density of states): 6.5 min on 16 vCPUs (AMD EPYC).", "Together these used 2.1 vCPU-hours."]}}